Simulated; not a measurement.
{"formula": "CuP2", "space_group": "C2/c", "property": "orbital make-up of the electronic states", "method": {"name": "r²SCAN, with Löwdin's projections of the states", "program": "our DFT code", "known_error": "In our tests on 61 crystals, our DFT code and VASP agreed within 0.05 eV on a centre and 1 point on a share nine times in ten, but another choice of orbitals often changes a share by 10 to 60% of itself, and typically moves a centre by 0.1 eV, or by 0.3 for an early metal's d and 0.7 for a metal's p."}, "notes": ["Our DFT code projects the states on free atoms' orbitals, made orthogonal by Löwdin's method, and our own script averages over energy, so counts and shares are approximate.", "A shell's centre is the mean energy of the middle 80% of its filled states, over all its element's atoms, and its marks are the means around their 10% and 90% points. Its count includes its share of the bonds, so a formally empty shell has one too.", "Energies are from the Fermi level, and states are counted down to −12 eV, or −17 for P 3p. A shell may have gaps between its marks, so its centre is a mean and needn't be a level. Weight in a distant band can pull a mark far out, and the centre too.", "Densities of states are of both spins, and are converged to about 5%, except beside narrow peaks and in dips. Those at the Fermi level are averaged over about 0.1 eV, so beside a steep edge they take in its tail.", "The rest of the states lies in shells that aren't named, such as most elements' outer s, or in no orbital, as between the atoms. Most metals' empty p shells aren't projected on, so their neighbours' counts and shares take in part of that weight."], "values": {"filled_shells": {"Cu 3d": {"electrons_per_atom": 9.6, "centre_eV": -3.69, "lower_mark_eV": -5.0, "upper_mark_eV": -2.7}, "P 3p": {"electrons_per_atom": 3.6, "centre_eV": -4.71, "lower_mark_eV": -9.6, "upper_mark_eV": -1.5}}, "states_at_the_fermi_level_per_eV_per_atom": 0.36, "mean_states_per_eV_per_atom_in_ranges_from_the_fermi_level": {"−1.5 to 0 eV": 0.23, "−0.3 to 0 eV": 0.4, "0 to 0.3 eV": 0.32, "0 to 1.5 eV": 0.29}, "shares_at_the_fermi_level_percent": {"P 3p": 59, "Cu 3d": 20, "the rest": 21}, "states_at_the_fermi_level_per_eV_per_atom_of_its_element": {"Cu 3d": 0.21, "P 3p": 0.32}}, "structure": {"cell": {"a": 6.366, "b": 5.889, "c": 5.931, "beta": 120.76}, "sites": [["Cu", "4c", 0.25, 0.25, 0], ["P", "8f", 0.2007, 0.12, 0.3432]], "relaxed_in": "r²SCAN", "starting_structure": "a calculated one from the Alexandria database"}, "ground_state": {"method": "r²SCAN", "program": "our DFT code", "energy_above_hull_meV_per_atom": 104, "magnetic_order": "none"}, "notes_on_the_results": {"notes": ["Within 1.5 eV of the Fermi level the density of states, per eV and atom and averaged over about 0.1 eV, is highest (0.41) at −0.15 eV. Within 1.5 eV of the Fermi level it is lowest (0.024) at −1.30 eV.", "The remaining notes are on the crystal's structure and ground state.", "The crystal lies 104 meV per atom above another structure of this formula, a measured one (COD 1541349) in space group P2_1/c."]}, "run_times": {"this_property": ["Our DFT code, r²SCAN single point with density of states (6 atoms, 9×9×9 k-mesh, 17×17×17 k-mesh for the density of states): 32 s on 16 vCPUs (Intel Xeon)."]}}